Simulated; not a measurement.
{"formula": "Hf2GeN", "space_group": "P6_3/mmc", "property": "Bader charges", "method": {"name": "r²SCAN, with Bader's analysis of the density", "program": "our DFT code", "known_error": "In our tests on over 100 crystals, our DFT code's and VASP's mean charges of an element differed by 0.01 e in the median, and by about 0.3 e at most, in perchlorates, where our DFT code's match a calculation with all the electrons."}, "notes": ["A Bader charge is not an oxidation state: in a salt it's usually smaller, and in an alloy it also counts how the atoms share the space.", "Our own script averages the atoms' charges, and gives any maximum of the density on a bond between two like atoms of a non-metal or metalloid to those atoms.", "Electrons between the atoms, as in an electride, count as an atom's unless the density has a maximum there.", "The values leave out spin–orbit coupling."], "values": {"mean_charges_e": {"Hf": 1.62, "Ge": -1.24, "N": -2.0}, "mean_basin_volumes_Å3": {"Hf": 13.3, "Ge": 22.2, "N": 12.0}}, "structure": {"cell": {"a": 3.24, "c": 13.356}, "sites": [["Hf", "4f", "1/3", "2/3", 0.5935], ["Ge", "2c", "1/3", "2/3", 0.25], ["N", "2a", 0, 0, 0]], "relaxed_in": "r²SCAN", "starting_structure": "a calculated one from the Alexandria database"}, "ground_state": {"method": "r²SCAN", "program": "our DFT code", "energy_above_hull_meV_per_atom": 119, "magnetic_order": "none"}, "run_times": {"this_property": ["Our DFT code, r²SCAN single point with Bader charges (8 atoms, 900 k-points): 26 s on 4 vCPUs (AMD EPYC)."]}}